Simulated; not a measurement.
{"formula": "RbTmS2", "space_group": "R-3m", "property": "refractive index and optical absorption", "method": {"name": "r²SCAN+rVV10 by independent particles, moved to HSE06's gap, without excitons, local fields, phonons or spin–orbit coupling", "program": "our DFT code"}, "notes": ["The 4f electrons of Tm are held in the core, so every transition from or to them is missing, and the real crystal can absorb light below these onsets.", "The onsets share the error of HSE06's gap. In our tests on six semiconductors with 4f electrons in the core, HSE06's gap was narrower than the measured one, mostly an edge of absorption, by 0.35 eV on average and by up to 0.6.", "Coordinates of k are in the reciprocal axes of the conventional cell.", "The remaining notes are on the crystal's structure and ground state.", "Tm is calculated as trivalent, with its 4f electrons held in the core, so their moment and levels are left out. Its PAW file is pslibrary's, regenerated with an added f projector that was set by agreement with VASP.", "The gap in r²SCAN+rVV10 is usually too narrow, but the 4f levels that are left out, above all Pr's and Tb's, can really lie inside a wide gap, and make the real one narrower still."], "values": {"refractive_index_at_long_wavelengths": 2.14, "electronic_permittivity": 4.58, "refractive_index_at_589_nm": 2.23, "refractive_index_at_589_nm_by_polarisation": {"across c": 2.26, "along c": 2.17}, "birefringence_at_long_wavelengths": 0.075, "birefringence_at_589_nm": 0.094, "abbe_number": 17, "onset_of_direct_absorption_at_1_per_μm_eV": 4.07, "onset_above_band_gap_eV": 0.83, "onset_of_direct_absorption_at_10_per_μm_eV": 4.1, "direct_absorption_at_589_nm_per_μm": 0, "efficiency_of_an_ideal_solar_cell_0.5_μm_thick_by_direct_absorption_percent": 0.0}, "structure": {"cell": {"a": 3.978, "c": 22.794}, "sites": [["Rb", "3a", 0, 0, 0], ["Tm", "3b", 0, 0, 0.5], ["S", "6c", 0, 0, 0.2304]], "relaxed_in": "r²SCAN+rVV10", "starting_structure": "a measured one from the Crystallography Open Database"}, "ground_state": {"method": "r²SCAN+rVV10", "program": "our DFT code", "energy_above_hull_meV_per_atom": 0, "magnetic_order_without_4f_moments": "none"}, "notes_on_the_results": {"notes": ["Every transition is moved up by 0.65 eV, which makes the least direct gap 4.07 eV, as in HSE06. The band gap in HSE06 is 3.24 eV, and without phonons nothing is absorbed between the two.", "The transition across r²SCAN+rVV10's least direct gap, at the zone-boundary point k = (0, 0.5, 1), is allowed: its Kane energy 2|p|²/m is 3.78 eV, as a mean over polarisations (4.0 across c and 3.3 along c). That is summed over the 2 transitions within about 0.03 eV of the lowest.", "Up to 11 eV, the mean ε₂, smoothed, has peaks of 6.8 at 4.8 eV, 7.0 at 7.3 eV and 7.2 at 8.1 eV."], "on_the_method": {"known_error": "We have no test with 4f electrons held in the core, and in our tests on 54 other crystals with direct gaps over 1.2 eV, it missed the refractive index measured below the gap by 3% on average."}}, "run_times": {"this_property": ["Our DFT code, HSE06 single point with band energies (4 atoms, 100 k-points, bands at 2 k-points): 89 s on 16 vCPUs (AMD EPYC).", "Our DFT code, r²SCAN+rVV10 single point with independent-particle optics, 2 runs (4 atoms, 196 k-points): 10 s (1 k-point for the optics, 14 empty bands) and 42 s (25 empty bands) on 4 vCPUs (AMD EPYC).", "Together these used 27 vCPU-minutes."]}}